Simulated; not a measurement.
{"reaction": "ReF6 + H2O → ReF5(OH) + HF", "what": "Exchange of F in rhenium hexafluoride with H2O, in the gas", "ligands": {"OH": "hydroxo"}, "about": "Each species is calculated as one uncharged molecule in vacuum, in its lowest form found, whatever its form in a real solid, liquid or vapour. Molecules are chosen to fill series, and some have never been made.", "series": ["Exchange of F in MF6 with H2O, in the gas"], "method": {"program": "Our DFT code, in Gaussian basis sets, with all electrons and scalar relativity (X2C).", "structures": "Shapes, conformers and spins were searched with the learned potential OrbMol-v2. The lowest few of each spin were then relaxed in PBE0-D3(BJ), which also gave the harmonic vibrations. That used x2c-TZVPPall on C and H, and the energies' basis on other atoms.", "energies": "Single points on those structures, each with a search for lower electronic states, in x2c-TZVPPall (quadruple zeta from K on) with added diffuse functions, and with no counterpoise correction. Open shells are unrestricted, and so is a singlet where that lowers it. Each species has the spin that is lowest in ωB97M-V, which is the main method. ωB97M(2) is a double hybrid. Its second-order term can fail badly for a partly filled d shell, above all in the first row.", "CCSD(T)": "On restricted Hartree–Fock orbitals, in x2c-TZVPPall, plus MP2's change on going to x2c-QZVPPall with added diffuse functions. Hf to Hg instead have cc-pwCVTZ-PP and cc-pwCVQZ-PP, with core potentials. The valence is correlated, with any shells just under it, and the rest is frozen. It isn't extrapolated to a complete basis.", "ωB97M-V in PySCF": "A repeat in a second code, PySCF, on the same structures, in def2-TZVPPD, which has core potentials beyond Kr and otherwise no relativity.", "thermal_terms": "An ideal gas at 1 bar, of rigid rotors with PBE0-D3(BJ)'s unscaled harmonic vibrations. The entropy of modes under about 100 cm⁻¹ is damped by Grimme's formula. Only one conformer counts, so entropies and free energies of floppy molecules are rough. All the methods share these terms, and the spin–orbit shift.", "charges_and_bond_orders": "Intrinsic charges and spin populations come from our DFT code's own form of intrinsic atomic orbitals, and bond orders are Wiberg–Mayer indices in similar orbitals.", "spin_orbit_coupling": "Its shift is that of self-consistent two-component PBE0, in a triple-zeta basis with spin–orbit core potentials on heavy atoms. A light degenerate radical has its first-order lowering instead, and a free F, Cl or Br atom has its hydride's shift plus that lowering (an atom's from our DFT code's built-in PBE atom)."}, "check_against_measurements": "This reaction counts as unchecked, as the check had too few cases like it. On 30 measured exchange enthalpies (nearly all the mean, per ligand, of replacing all of a centre's halides, methyls or hydrides with HF or water), ωB97M-V is off by a mean of 5 kJ/mol (11%), and passes the marks that were set beforehand.", "check_of_the_search": "Of 139 random reactions that were searched again, with 2.5 times the effort and other random starts, 0 of 263 species and 2 of 32 saddles came out over 4 kJ/mol lower. The largest fall in a barrier was 41 kJ/mol (13%). The reaction enthalpies moved by a mean of 0.1 kJ/mol (0.04%). That leaves out 1 whose repeat hadn't ended.", "doubts": ["Some of these results are doubtful; see the notes after them."], "products_less_reactants": {"enthalpy_at_298_K_kJ_per_mol": {"ωB97M-V": 0.3, "PBE0-D3(BJ)": -1.9, "r²SCAN-D4": 5.7, "ωB97M(2)": -2.5, "CCSD(T)": -9.2, "ωB97M-V in PySCF": 1.2}, "agreement": "The 6 values disagree on its sign. They span 15 kJ/mol.", "its_parts_kJ_per_mol": {"ωB97M-V electronic energy": -4.2, "spin–orbit shift": 4.4, "PBE0-D3(BJ) zero-point energy": 1.2, "heating to 298 K": -1.2}, "PBE0-D3(BJ)_entropy_at_298_K_J_per_mol_K": 5, "ωB97M-V_Gibbs_energy_at_1_bar_kJ_per_mol": {"298 K": -1, "500 K": -2, "700 K": -4}, "D3(BJ)_dispersion's_part_of_PBE0's_value_kJ_per_mol": -1.6}, "barrier": {"path": "One step, in the reactant's spin, in which one molecule of the co-reactant binds to the centre, and passes a hydrogen to the leaving ligand's donor atom. No other mechanism was searched, and one may be faster. Any complex of the two reactants isn't calculated here. Where a Lewis acid meets a base such as NH3 or H2O, the barrier from their complex can be higher by 100 kJ/mol or more.", "search": "It's the lowest found in 16 tries with the learned potential OrbMol-v2, refined in PBE0-D3(BJ). It was followed downhill to both sides in PBE0-D3(BJ) too.", "check_against_measurements": "This kind of step is unchecked, as the check had no such case. A check on 9 measured activation energies (of β-hydride elimination from alkyls of B, Al and Ga, and of the decay of SiH4, Si2H6 and GeH4) missed its marks, as only 5 gave a saddle in PBE0. With ωB97M-V added for such saddles, 9 of the same cases give one, and ωB97M-V is off by a mean of 10 kJ/mol (6.3%), and most on Si2H6, whose saddle lies under its products. Its changes between like molecules are 83% off, and too few are clear for a verdict.", "from_the_separate_reactants_to_the_saddle_without_tunnelling": {"enthalpy_at_298_K_kJ_per_mol": {"ωB97M-V": 62.1, "PBE0-D3(BJ)": 62.5, "r²SCAN-D4": 56.3, "ωB97M(2)": 66.9, "CCSD(T)": 68.5, "ωB97M-V in PySCF": 62.3}, "agreement": "The 6 values agree on its sign. They span 12 kJ/mol, or 20% of ωB97M-V's.", "its_parts_kJ_per_mol": {"ωB97M-V electronic energy": 57.1, "spin–orbit shift": 6.5, "PBE0-D3(BJ) zero-point energy": 6.0, "heating to 298 K": -7.6}, "PBE0-D3(BJ)_entropy_at_298_K_J_per_mol_K": -146, "ωB97M-V_Gibbs_energy_at_1_bar_kJ_per_mol": {"298 K": 106, "500 K": 137, "700 K": 167}, "D3(BJ)_dispersion's_part_of_PBE0's_value_kJ_per_mol": -6.0}, "saddle_in_PBE0-D3(BJ)": {"imaginary_wavenumber_cm⁻¹": 486, "breaking": [{"bond": "O–H", "length_Å": 1.294, "order": 0.33}, {"bond": "Re–F", "length_Å": 2.187, "order": 0.3}], "forming": [{"bond": "F–H", "length_Å": 1.054, "order": 0.45}, {"bond": "Re–O", "length_Å": 2.0, "order": 0.65}], "moving_hydrogen's_intrinsic_charge_e": 0.46, "centre's_intrinsic_charge_e": 2.42, "atoms_Å": "Re 0.000 0.000 0.000; F -1.769 -0.493 0.254; F 1.447 -0.238 -1.622; F 1.503 0.933 0.400; F -0.443 0.738 1.641; F 0.661 -1.486 0.865; F -0.613 1.442 -0.983; O -0.454 -1.237 -1.505; H 0.660 -0.821 -2.014; H -1.363 -1.178 -1.814"}}, "rates": {"method": "Transition-state theory for this one path, with no tunnelling or recrossing, for a free precursor molecule in 100 Pa of the co-reactant. It's capped where the step or its reverse would outrun the collisions of hard spheres 5 Å across. Where the two bind by over about 90 kJ/mol, most of the precursor can be held as their complex, and reacts more slowly than this. It's the forward rate alone, in the high-pressure limit, so a small molecule at a reactor's pressure can be far slower, and a surface far faster. The rates aren't checked against measurements, and an error of 10 kJ/mol changes one 8-fold at 300 °C. The methods share their entropies, whose error can be tenfold too, and isn't in the spread.", "200 °C": {"log10_of_the_rate_per_s": {"ωB97M-V": -4.6, "PBE0-D3(BJ)": -4.7, "r²SCAN-D4": -4.0, "ωB97M(2)": -5.2, "CCSD(T)": -5.3}, "spread_across_methods_in_powers_of_ten": 1.4, "in_ωB97M-V": {"set_by": "the saddle", "ΔH_kJ_per_mol": 61, "log10_of_the_prefactor_of_exp(−ΔH/RT)_per_s": 2.1}}, "300 °C": {"log10_of_the_rate_per_s": {"ωB97M-V": -3.4, "PBE0-D3(BJ)": -3.4, "r²SCAN-D4": -2.9, "ωB97M(2)": -3.8, "CCSD(T)": -4.0}, "spread_across_methods_in_powers_of_ten": 1.1, "in_ωB97M-V": {"set_by": "the saddle", "ΔH_kJ_per_mol": 61, "log10_of_the_prefactor_of_exp(−ΔH/RT)_per_s": 2.2}}, "400 °C": {"log10_of_the_rate_per_s": {"ωB97M-V": -2.5, "PBE0-D3(BJ)": -2.6, "r²SCAN-D4": -2.1, "ωB97M(2)": -2.9, "CCSD(T)": -3.0}, "spread_across_methods_in_powers_of_ten": 0.9, "in_ωB97M-V": {"set_by": "the saddle", "ΔH_kJ_per_mol": 61, "log10_of_the_prefactor_of_exp(−ΔH/RT)_per_s": 2.2}}}, "species": [{"species": "ReF6", "name": "rhenium hexafluoride", "formula": "F6Re", "spin": "doublet", "⟨S²⟩_in_ωB97M-V": 0.752, "starts_relaxed": {"by the learned potential": 16, "by DFT, until clearly higher": 5}, "in_PBE0-D3(BJ)": {"bonds_to_the_centre": [{"ligand": "F", "count": 6, "distances_Å": {"Re–F": 1.828}, "bond_order": 0.79, "relaxed_force_constant_N_per_m": 263, "ligand's_intrinsic_charge_e": -0.41}], "angles_degrees": {"F–Re–F": [88, 92, 180]}, "centre's_charge_e": {"intrinsic": 2.47, "Bader": 3.33}, "centre's_intrinsic_spin_population": 0.77, "dipole_moment_D": 0.0, "highest_filled_level_eV": -8.78, "orbital_gap_eV": 2.84, "zero_point_energy_kJ_per_mol": 34.8, "entropy_at_298_K_J_per_mol_K": 370, "strongest_harmonic_infrared_bands_[cm⁻¹,km/mol]": [[154, 14], [262, 24], [276, 39], [716, 248], [731, 510]], "atoms_Å": "Re 0.000 0.000 0.000; F -1.253 -1.287 -0.339; F 1.239 -0.848 -1.042; F 1.253 1.287 0.339; F -1.240 0.847 1.042; F 0.576 -1.017 1.405; F -0.576 1.016 -1.406"}}, {"species": "H2O", "name": "water", "formula": "H2O", "smiles": "O", "spin": "singlet"}, {"species": "ReF5(OH)", "name": "pentafluoro(hydroxo)rhenium", "formula": "HF5ORe", "spin": "doublet", "⟨S²⟩_in_ωB97M-V": 0.753, "starts_relaxed": {"by the learned potential": 24, "by DFT, until clearly higher": 6}, "in_PBE0-D3(BJ)": {"bonds_to_the_centre": [{"ligand": "F", "count": 2, "distances_Å": {"Re–F": 1.812}, "bond_order": 0.8, "relaxed_force_constant_N_per_m": 519, "ligand's_intrinsic_charge_e": -0.39}, {"ligand": "F", "count": 2, "distances_Å": {"Re–F": 1.863}, "bond_order": 0.69, "relaxed_force_constant_N_per_m": 460, "ligand's_intrinsic_charge_e": -0.47}, {"ligand": "F", "count": 1, "distances_Å": {"Re–F": 1.84}, "bond_order": 0.77, "relaxed_force_constant_N_per_m": 505, "ligand's_intrinsic_charge_e": -0.43}, {"ligand": "OH", "count": 1, "distances_Å": {"Re–O": 1.853}, "bond_order": 1.0, "relaxed_force_constant_N_per_m": 489, "ligand's_intrinsic_charge_e": -0.25}], "angles_degrees": {"F–Re–F": [87, 90, 91, 174, 178], "F–Re–O": [89, 93, 180]}, "centre's_charge_e": {"intrinsic": 2.4, "Bader": 3.27}, "centre's_intrinsic_spin_population": 0.79, "dipole_moment_D": 2.74, "highest_filled_level_eV": -8.42, "orbital_gap_eV": 2.92, "zero_point_energy_kJ_per_mol": 67.9, "entropy_at_298_K_J_per_mol_K": 390, "strongest_harmonic_infrared_bands_[cm⁻¹,km/mol]": [[666, 91], [700, 189], [729, 471], [858, 150], [3791, 167]], "atoms_Å": "Re 0.000 0.000 0.000; F -1.291 -0.527 -1.158; F -1.377 0.622 1.090; F 1.144 0.624 1.259; F -0.049 -1.641 0.831; F 0.096 1.633 -0.875; O 1.369 -0.617 -1.086; H 1.728 -0.002 -1.739"}}, {"species": "HF", "name": "hydrogen fluoride", "formula": "HF", "smiles": "F", "spin": "singlet"}], "notes_on_the_results": {"doubts": ["ReF6 has a degenerate ground state, whose spin–orbit lowering (about 17 kJ/mol to first order) is treated only roughly, and may be missed in part or wholly. Every method shares that error."]}, "run_times": ["search over shapes, conformers and spins, with the learned potential OrbMol-v2, 4 runs (2 to 8 atoms): 10 to 47 s each on 4 vCPUs (AMD EPYC).", "PBE0-D3(BJ) relaxations and vibrations, in our DFT code, 4 runs (2 to 8 atoms): 4 to 3,629 s each on 4 vCPUs (AMD EPYC).", "single points in four functionals, with PBE0's charges and bond orders, in our DFT code, 4 runs (2 to 8 atoms): 9 to 361 s each on 4 vCPUs (AMD EPYC).", "PBE0 single points without and with spin–orbit coupling, in our DFT code, 5 runs (2 to 10 atoms): 3 to 129 s each on 4 vCPUs (AMD EPYC).", "CCSD(T) in a triple-zeta basis, and MP2 in a quadruple-zeta one, in our DFT code, 2 runs (7 to 8 atoms): 1,052 to 2,164 s each on 16 vCPUs (AMD EPYC).", "CCSD(T) in a triple-zeta basis, and MP2 in a quadruple-zeta one, in our DFT code, 2 runs (2 to 3 atoms): 3 s each on 4 vCPUs (AMD EPYC).", "search for the saddle point, with the learned potential OrbMol-v2 (10 atoms): 67 s on 4 vCPUs (Intel Xeon).", "PBE0-D3(BJ) saddle search and vibrations, in our DFT code (10 atoms): 1,757 s on 8 vCPUs (AMD EPYC).", "single points in four functionals, with PBE0's charges and bond orders, in our DFT code (10 atoms): 233 s on 8 vCPUs (AMD EPYC).", "CCSD(T) in a triple-zeta basis, and MP2 in a quadruple-zeta one, in our DFT code, in which at least one calculation stopped for want of memory (10 atoms): 226 s on 16 vCPUs (AMD EPYC).", "CCSD(T) in a triple-zeta basis, and MP2 in a quadruple-zeta one, in our DFT code (10 atoms): 2,246 s on 32 vCPUs (Intel Xeon)."]}